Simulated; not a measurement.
{"step": "CH3C(O)CHCCHCH* + O* → CH3C(O)CHCCHC* + OH*", "face": "Ir(111)", "about": "Part of a network of reactions for the thermal atomic layer deposition of Ir on itself. The slab was cut from the crystal at rev-vdW-DF2's lattice (a = 3.859 Å), and is 11.1 Å thick, with its lowest 67% of atoms held. In rev-vdW-DF2's tests of this slab with Cl, CO and an adatom, a finer k-mesh than the energies' moved an energy of adsorption by up to 0.02 eV (1.0%), a wider cell (where the site was the same) by 0.05 eV (2.3%), and more held layers by 0.06 eV (2.9%), where the percentages are of those energies' mean size.", "method": "Plane-wave PAW DFT in our DFT code. rev-vdW-DF2 made the structures and vibrations, from starts that learned potentials proposed, and r²SCAN+rVV10, optB88-vdW and RPBE are single points on those structures. optB88-vdW is close kin to rev-vdW-DF2, so their agreement shows little, and RPBE has no dispersion, so it binds large fragments too weakly. A star marks what is adsorbed. Each fragment is alone in its cell on a clean face, where a film that grows is crowded and rough. Energies are electronic, with no zero-point energy unless they say so. The slab is Ir96, with its lowest 64 atoms held, in a cell of 1.03 nm² by 30 Å, with a dipole correction. Its k-mesh is 2×2 shifted for structures and 3×3 shifted for energies, which are extrapolated from a Gaussian smearing of 0.2 eV. Each energy had a search for lower electronic states. rev-vdW-DF2's also tested for a magnet, and the other methods have spin only where it found one. Wavenumbers are with the slab held still, so by the reduced mass the stretch of a bond to one of its atoms is too low, by up to about half where that atom is much the lighter. Reactants and products are each at their lowest found, and apart, from runs that aren't among those timed here. Atoms count as bonded within 1.22 times the sum of their covalent radii plus 0.1 Å, and hollows of different stacking aren't told apart.", "search": "The learned potential PET-MAD began 18 scans and 40 guesses with the bonds half made, and refined the lowest, which it also tried at 24 other places. Another learned potential climbed from 32 copies of the lowest tops. DFT tried 3 of the lowest paths, and a lower one may exist. Moves between sites and conformers are taken to be faster than the step. One calculator jumped between all these structures, which is the likely cause of any warning on its trajectory's energy.", "known_errors": ["Against 15 barriers of small molecules on Ru, Rh, Ir and NiAl, derived from measurements (three are those of functionals that match molecular beams, one of them RPBE), the mean absolute error was 0.41 eV (46% of the mean size) in rev-vdW-DF2, 0.50 (55%) in r²SCAN+rVV10, 0.35 (39%) in optB88-vdW and 0.16 (18%) in RPBE. On average rev-vdW-DF2 put the 7 from the gas 0.56 eV (77%) too low, the 5 splittings on the surface 0.29 eV (31%) too low and the 3 recombinations 0.28 eV (22%) too high. In rev-vdW-DF2, 29 differences between them of over 0.2 eV (0.87 on average) were 58% off, and 86% had the right sign. So rev-vdW-DF2 missed our pass mark (0.2 eV and 25%, with differences under 50% off and 85% right in sign). RPBE met it. Trends between faces are barely tested. No measured case had a halogen, a precursor or a large ligand, or was on Mo or a silicide.", "A random 162 steps were searched again on PET-MAD alone, about three times as hard and from another seed. In rev-vdW-DF2 its top was over 0.1 eV lower (about 14% of a typical barrier) in 24, and that much higher in 11. Only 10 of the lower ones were converged saddles that lead to the products, and those were at most 0.5 eV lower.", "As a test of the program alone, VASP made r²SCAN+rVV10 single points on the same structures for 1099 steps of smaller fragments without spin. Its barriers differed from our DFT code's by a mean 0.004 eV (0.6% of their mean size), and by at most 0.03."], "outcome": "The top is a saddle that was converged on DFT's forces, with a negative curvature along its mode. DFT relaxations from its two sides gave the structures before and after it. Those could stop at 0.05 eV/Å, so either may be a shelf and no true minimum.", "top_above_the_reactants_eV": {"rev-vdW-DF2": 1.28, "r²SCAN+rVV10": 1.37, "optB88-vdW": 1.34, "RPBE": 1.33, "range": "0.09 eV, 7% of their mean size (0.09 eV without RPBE)"}, "reaction_energy_eV": {"rev-vdW-DF2": 0.3, "r²SCAN+rVV10": 0.3, "optB88-vdW": 0.35, "RPBE": 0.29, "range": "0.06 eV, 19% of their mean size (0.05 eV without RPBE)", "signs": "agree"}, "rates": {"about": "By transition-state theory, at kT/h over the highest in free energy of the top and the two sides, with no tunnelling, diffusion or count of equivalent paths. Where two fragments meet, a constant is per site, and is to be multiplied by both coverages. The adsorbate's atoms vibrate harmonically on a rigid slab, with imaginary modes and those under 50 cm⁻¹ raised to that, which understates the entropy of what is loosely bound.", "°C": [200, 300, 400], "forward": {"rev-vdW-DF2_zero_point_change_to_the_top_eV": -0.16, "rev-vdW-DF2_prefactor_over_the_top_at_300_°C_per_s": "9.8e+12", "log10_rate_constant_per_s": {"rev-vdW-DF2": [0.9, 3.1, 4.6], "r²SCAN+rVV10": [0.0, 2.3, 3.9], "optB88-vdW": [0.4, 2.6, 4.2], "RPBE": [0.4, 2.7, 4.3], "range": [0.9, 0.8, 0.7], "range_without_RPBE": [0.9, 0.8, 0.7]}}, "backward": {"rev-vdW-DF2_zero_point_change_to_the_top_eV": -0.15, "rev-vdW-DF2_prefactor_over_the_top_at_300_°C_per_s": "6.6e+12", "log10_rate_constant_per_s": {"rev-vdW-DF2": [3.9, 5.5, 6.6], "r²SCAN+rVV10": [3.0, 4.7, 6.0], "optB88-vdW": [3.9, 5.5, 6.6], "RPBE": [3.3, 5.0, 6.2], "range": [0.9, 0.8, 0.6], "range_without_RPBE": [0.9, 0.8, 0.6]}}}, "in_rev-vdW-DF2": {"apart": {"CH3C(O)CHCCHCH*": "C to 2 Ir; C to 1 Ir (×2); C to 3 Ir; O to 1 Ir", "O*": "O to 3 Ir", "CH3C(O)CHCCHC*": "C to 3 Ir; C to 1 Ir (×2); C to 2 Ir; O to 1 Ir", "OH*": "O to 2 Ir"}, "along_the_path": {"before": {"eV_against_the_top_on_the_structures_mesh": -1.34, "parting_C1–H2_Å": 1.1, "forming_H2–O14_Å": 2.35, "bonded": "C to 2 Ir; C to 1 Ir (×2); C to 3 Ir; O to 1 Ir; O to 3 Ir"}, "top": {"eV_against_the_top_on_the_structures_mesh": 0.0, "parting_C1–H2_Å": 1.41, "forming_H2–O14_Å": 1.24, "bonded": "C to 3 Ir; C to 1 Ir (×2); C to 2 Ir; O to 1 Ir; O to 2 Ir"}, "after": {"eV_against_the_top_on_the_structures_mesh": -0.65, "parting_C1–H2_Å": 2.29, "forming_H2–O14_Å": 0.98, "bonded": "C to 3 Ir; C to 1 Ir (×2); C to 2 Ir; O to 1 Ir; O to 2 Ir"}}, "at_the_top": {"bonds_to_the_slab_Å": {"C1–Ir(s)": [1.97, 2.3, 2.33], "C3–Ir(s)": [2.17], "C5–Ir(s)": [2.03, 2.32], "C6–Ir(s)": [2.18], "O13–Ir(s)": [2.09], "O14–Ir(s)": [2.05, 2.18]}, "own_bonds_Å": {"C1–C3": 1.45, "C3–C5": 1.46, "C5–C6": 1.49, "C6–C8": 1.46, "C8–C9": 1.5, "C8–O13": 1.26, "H2–O14": 1.24}, "bader_charge_e": -1.23, "bader_charges_e": {"C1": -0.43, "C3": -0.08, "C5": -0.19, "C6": -0.11, "C8": 0.83, "C9": 0.01, "O13": -1.05, "O14": -0.85}, "work_function_eV": {"clean": 5.75, "with_it": 4.47}, "d_band_centre_of_the_bonded_atoms_when_clean_eV": -2.13, "largest_move_of_a_slab_atom_Å": 0.14, "wavenumbers_cm-1": "1580i 58 101 130 170 228 247 257 278 303 347 387 456 467 489 499 543 586 617 661 859 886 949 958 996 1023 1049 1112 1142 1187 1266 1325 1348 1380 1400 1414 1506 2941 2976 2997 3013 3066", "structure_Å": "C1 0.00 0.00 1.52; H2 -0.61 1.18 1.99; C3 0.16 -1.32 2.10; H4 -0.50 -1.65 2.91; C5 1.25 -2.17 1.67; C6 1.27 -3.57 2.17; H7 0.40 -3.82 2.79; C8 2.49 -4.15 2.72; C9 2.42 -4.83 4.05; H10 3.40 -5.21 4.34; H11 2.02 -4.15 4.81; H12 1.72 -5.68 3.96; O13 3.62 -4.16 2.14; O14 -1.28 2.15 1.63; Ir(s) -1.72 0.63 0.12; Ir(s) -0.37 -1.77 0.05; Ir(s) 1.11 0.68 0.04; Ir(s) 2.44 -1.69 0.09; Ir(s) 1.03 -4.15 0.08; Ir(s) 3.78 -4.06 0.06; Ir(s) -0.29 3.03 0.06"}}, "run_times": ["a search for a fragment's poses with the learned potential PET-MAD (109 atoms): 919 s on 16 vCPUs (Intel Xeon).", "a search for a step's saddles with the learned potential PET-MAD (110 atoms): 1,698 s on 16 vCPUs (Intel Xeon).", "rev-vdW-DF2 search for a saddle and its ends in our DFT code, with the learned potential PET-MAD choosing the steps (110 atoms): 1,564 s on 16 vCPUs (AMD EPYC).", "rev-vdW-DF2 relaxation of a slab in our DFT code (96 atoms): 58 s on 16 vCPUs (AMD EPYC).", "rev-vdW-DF2 single point on a slab in our DFT code, with a search for lower electronic states, 3 runs (96 to 110 atoms): 37 to 697 s each on 16 vCPUs (AMD EPYC).", "r²SCAN+rVV10 single point on a slab in our DFT code, with a search for lower electronic states, 2 runs (96 to 110 atoms): 276 to 410 s each on 16 vCPUs (AMD EPYC).", "optB88-vdW single point on a slab in our DFT code, with a search for lower electronic states, 2 runs (96 to 110 atoms): 70 to 118 s each on 16 vCPUs (AMD EPYC).", "RPBE single point on a slab in our DFT code, with a search for lower electronic states, 2 runs (96 to 110 atoms): 52 to 74 s each on 16 vCPUs (AMD EPYC).", "searches for saddles and their ends with a learned potential, and not DFT (110 atoms): 17 s on one shared H100.", "rev-vdW-DF2 force constants of an adsorbate by finite differences in our DFT code, 3 runs (110 atoms): 652 to 1,172 s each on 16 vCPUs (AMD EPYC)."]}